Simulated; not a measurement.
{"formula": "TiNiAs", "space_group": "Pnma", "property": "relaxed structure and formation energy", "method": {"name": "r²SCAN", "program": "dft", "known_error": "On compounds other than oxides and halides in our tests, it missed measured formation enthalpies by 0.06 eV per atom and volumes by 1.6% on average. Its competing phases and elements may have used any of our builds. Put on one zero, their energies agreed within 0.13 meV per atom in nine of ten, but about one magnetic run in fifty ended in another state."}, "notes": ["A learned potential took the relaxation's first steps, and DFT finished it. No distortion of lower symmetry was looked for, except any that an order of spins or orbitals brings, so the crystal may be unstable against one.", "The hull is built from a list of measured and predicted phases of these elements, in the same method. Most of those were relaxed by a learned potential and then loosely by DFT, which in a few left the potential's cell as it was.", "In our tests the cohesive energies of 22 transition metals missed by 0.4 eV per atom on average, and a compound carries its elements' errors in proportion.", "The states at the Fermi level are averaged over about 0.1 eV.", "The formation energy is relative to ω-Ti (lower in r²SCAN than its usual form), ferromagnetic fcc Ni and black As (not its usual form)."], "structure": {"cell": {"a": 6.213, "b": 3.702, "c": 7.101}, "sites": [["Ti", "4c", 0.0247, 0.25, 0.1778], ["Ni", "4c", 0.1485, 0.25, 0.565], ["As", "4c", 0.2683, 0.25, 0.8788]], "relaxed_in": "r²SCAN", "before_relaxation": {"source": "a calculated one from the Materials Project", "space_group": "Pnma", "cell": {"a": 6.254, "b": 3.751, "c": 7.135}, "sites": [["Ti", "4c", 0.0263, 0.25, 0.1791], ["Ni", "4c", 0.1463, 0.25, 0.562], ["As", "4c", 0.2646, 0.25, 0.8781]]}}, "values": {"formation_energy_eV_per_atom": -0.826, "energy_above_hull_meV_per_atom": 0, "cohesive_energy_eV_per_atom": 4.89, "band_gap_eV": 0.0, "states_at_fermi_level_per_eV_per_atom": 0.65, "unenhanced_sommerfeld_coefficient_mJ_per_K2_per_mol_of_atoms": 1.54, "density_g_per_cm3": 7.38, "volume_Å3_per_atom": 13.61, "magnetic_order": "none", "dimensions_of_bonding": 3, "is_polar": false, "nearest_neighbours_Å": {"Ni–As": 2.33, "Ti–As": 2.61}, "neighbours": {"Ti": "5 As (1 at 2.61, 2 at 2.63 and 2 at 2.67 Å), 6 Ni (2 at 2.81, 3 at 2.86 and 1 at 2.90 Å) and 4 Ti (2 at 3.15 and 2 at 3.27 Å) [1 more As at 3.53 Å]", "Ni": "4 As (2 at 2.33, 1 at 2.35 and 1 at 2.40 Å), 2 Ni at 2.77 Å and 6 Ti (2 at 2.81, 3 at 2.86 and 1 at 2.90 Å) [NiAs₄ tetrahedron, angles 99 to 118°]", "As": "4 Ni (2 at 2.33, 1 at 2.35 and 1 at 2.40 Å) and 5 Ti (1 at 2.61, 2 at 2.63 and 2 at 2.67 Å)"}, "lowest_mixture_of_other_formulas": [{"formula": "Ti3Ni4As4", "space_group": "Pm", "share_of_atoms": 0.524, "formation_energy_eV_per_atom": -0.76, "structure_is_from": "OQMD"}, {"formula": "TiAs", "space_group": "P6_3/mmc", "share_of_atoms": 0.286, "formation_energy_eV_per_atom": -1.06, "structure_is_from": "the Materials Project"}, {"formula": "TiNi3", "space_group": "P6_3/mmc", "share_of_atoms": 0.191, "formation_energy_eV_per_atom": -0.465, "structure_is_from": "the Materials Project"}], "energy_above_that_mixture_meV_per_atom": -36}, "notes_on_the_results": {"notes": ["Through its 5 As, Ti shares edges with 6 Ti and 6 Ni, and corners with 8 Ti (Ti–As–Ti 136 to 138°) and 8 Ni. Through its 4 As, Ni shares edges with 6 Ti and 2 Ni, and corners with 8 Ti and 8 Ni (Ni–As–Ni 105 to 127°).", "Learned potentials relaxed some other structures of this formula and put them higher, and DFT didn't calculate them, so one may still be lower. The nearest are in space groups P-62m and F-43m, and are estimated to lie about 35 and 135 meV per atom higher.", "The relaxed crystal is itself among the listed phases, one from the Materials Project, and the Materials Project or the COD lists a sample in its space group.", "No lower state came from starting with parallel or opposed spins."]}, "run_times": {"relaxation_and_ground_state": ["r²SCAN single point, 11 runs: from 11 s (12 atoms, 224 k-points, light settings) to 2.4 min (24 atoms, 120 k-points, spin-polarised, light settings) on 4 vCPUs, summing to 6.3 min.", "r²SCAN single point (24 atoms, 120 k-points, spin-polarised, light settings): 18 s on 16 vCPUs (AMD EPYC).", "r²SCAN relaxation (12 atoms, 240 k-points, 6 steps): 23 s on 4 vCPUs (AMD EPYC 9R45).", "r²SCAN single point with band energies (12 atoms, 280 k-points, bands at 246 k-points): 20 s on 4 vCPUs (AMD EPYC 9R45).", "Together these used 33 vCPU-minutes."]}}